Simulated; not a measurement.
{"formula": "C22H14Br2F4N6O2Zn", "space_group": "C2", "property": "electric field gradients and quadrupole couplings", "method": {"name": "r²SCAN+rVV10", "program": "dft", "known_error": "In our tests on 74 crystals, 83 quadrupole couplings of various elements lay typically 10% from the measured ones, and within 25% four times in five, though small ones can be far off."}, "notes": ["The gradients are for atoms at rest. Vzz is the tensor's principal value of largest size. A coupling is the size of eQVzz/h, for the isotope's tabulated quadrupole moment Q (Stone, IAEA, INDC(NDS)-0833, 2021). A site's number counts its element's sites in the structure's order.", "Our tests had no ²H, and no ¹⁴N in a molecule. Where water or a CH₃, NH₃ or NH₄ group turns, a measured coupling is an average, and can be far smaller.", "The remaining notes are on the crystal's structure and ground state.", "In a crystal of molecules, the gap in r²SCAN+rVV10 was typically 35 to 45% narrower than by G₀W₀ in our tests."], "caution": "Some of these results are doubtful; see the notes after them.", "structure": {"cell": {"a": 13.254, "b": 5.301, "c": 16.362, "beta": 98.96}, "sites": [["Zn", "2a", 0, -0.0304, 0], ["C", "4c", 0.0836, 0.4853, 0.8238], ["C", "4c", 0.0904, 0.4874, 0.1999], ["C", "4c", 0.0934, 0.3012, 0.1407], ["C", "4c", 0.0823, 0.2936, 0.8818], ["C", "4c", 0.1092, 0.6379, 0.5995], ["C", "4c", 0.1549, 0.8329, 0.5626], ["C", "4c", 0.163, 0.4486, 0.6455], ["C", "4c", 0.1869, 0.6035, 0.2443], ["C", "4c", 0.1843, 0.1541, 0.3812], ["C", "4c", 0.2304, 0.9586, 0.3429], ["C", "4c", 0.2389, 0.3386, 0.4279], ["O", "4c", 0.2281, 0.0357, 0.7667], ["N", "4c", 0.0059, 0.2058, 0.1003], ["N", "4c", -0.002, 0.5808, 0.7834], ["N", "4c", 0.1653, 0.7919, 0.2956], ["H", "4c", 0.0891, 0.8156, 0.2957], ["H", "4c", 0.1086, 0.9751, 0.5271], ["H", "4c", 0.124, 0.2989, 0.6727], ["H", "4c", 0.155, 0.5645, 0.8114], ["H", "4c", 0.1645, 0.2316, 0.1244], ["H", "4c", 0.1521, 0.2124, 0.9143], ["H", "4c", 0.1986, 0.4854, 0.4556], ["Br", "4c", 0.156, 0.7592, 0.0164], ["F", "4c", 0.0063, 0.6312, 0.5899], ["F", "4c", 0.0809, 0.1579, 0.3705]], "relaxed_in": "r²SCAN+rVV10", "starting_structure": "a measured one from the Crystallography Open Database"}, "values": {"sites": {"Zn": {"Vzz_1e21_V_per_m2": -2.41, "asymmetry": 0.41, "isotope": "67Zn", "quadrupole_coupling_size_MHz": 7.12, "highest_NQR_line_MHz": 2.07}, "C1": {"Vzz_1e21_V_per_m2": 3.26, "asymmetry": 0.62}, "C2": {"Vzz_1e21_V_per_m2": 2.22, "asymmetry": 0.58}, "C3": {"Vzz_1e21_V_per_m2": 3.28, "asymmetry": 0.84}, "C4": {"Vzz_1e21_V_per_m2": 3.79, "asymmetry": 0.79}, "C5": {"Vzz_1e21_V_per_m2": -4.21, "asymmetry": 0.89}, "C6": {"Vzz_1e21_V_per_m2": 1.89, "asymmetry": 0.08}, "C7": {"Vzz_1e21_V_per_m2": 1.77, "asymmetry": 0.55}, "C8": {"Vzz_1e21_V_per_m2": 2.93, "asymmetry": 0.68}, "C9": {"Vzz_1e21_V_per_m2": 4.55, "asymmetry": 0.63}, "C10": {"Vzz_1e21_V_per_m2": -2.4, "asymmetry": 0.04}, "C11": {"Vzz_1e21_V_per_m2": 2.38, "asymmetry": 0.17}, "O": {"Vzz_1e21_V_per_m2": -15.4, "asymmetry": 0.1, "isotope": "17O", "quadrupole_coupling_size_MHz": 9.56, "highest_NQR_line_MHz": 2.86}, "N1": {"Vzz_1e21_V_per_m2": -6.78, "asymmetry": 0.31, "isotope": "14N", "quadrupole_coupling_size_MHz": 3.35, "highest_NQR_line_MHz": 2.78}, "N2": {"Vzz_1e21_V_per_m2": -10.4, "asymmetry": 0.46, "isotope": "14N", "quadrupole_coupling_size_MHz": 5.15, "highest_NQR_line_MHz": 4.46}, "N3": {"Vzz_1e21_V_per_m2": -6.53, "asymmetry": 0.55, "isotope": "14N", "quadrupole_coupling_size_MHz": 3.23, "highest_NQR_line_MHz": 2.86}, "H1": {"Vzz_1e21_V_per_m2": 3.22, "asymmetry": 0.18, "isotope": "2H", "quadrupole_coupling_size_MHz": 0.222, "highest_NQR_line_MHz": 0.177}, "H2": {"Vzz_1e21_V_per_m2": 2.92, "asymmetry": 0.08, "isotope": "2H", "quadrupole_coupling_size_MHz": 0.202, "highest_NQR_line_MHz": 0.155}, "H3": {"Vzz_1e21_V_per_m2": 2.88, "asymmetry": 0.05, "isotope": "2H", "quadrupole_coupling_size_MHz": 0.199, "highest_NQR_line_MHz": 0.152}, "H4": {"Vzz_1e21_V_per_m2": 2.8, "asymmetry": 0.06, "isotope": "2H", "quadrupole_coupling_size_MHz": 0.193, "highest_NQR_line_MHz": 0.148}, "H5": {"Vzz_1e21_V_per_m2": 2.76, "asymmetry": 0.06, "isotope": "2H", "quadrupole_coupling_size_MHz": 0.191, "highest_NQR_line_MHz": 0.146}, "H6": {"Vzz_1e21_V_per_m2": 2.7, "asymmetry": 0.07, "isotope": "2H", "quadrupole_coupling_size_MHz": 0.187, "highest_NQR_line_MHz": 0.144}, "H7": {"Vzz_1e21_V_per_m2": 2.85, "asymmetry": 0.06, "isotope": "2H", "quadrupole_coupling_size_MHz": 0.197, "highest_NQR_line_MHz": 0.15}, "Br": {"Vzz_1e21_V_per_m2": 24.2, "asymmetry": 0.06, "Vzz_axis": "towards a neighbouring Zn", "isotope": "79Br", "quadrupole_coupling_size_MHz": 181, "highest_NQR_line_MHz": 90.5}, "F1": {"Vzz_1e21_V_per_m2": 27.9, "asymmetry": 0.18}, "F2": {"Vzz_1e21_V_per_m2": 27.6, "asymmetry": 0.13}}}, "ground_state": {"method": "r²SCAN+rVV10", "program": "dft", "energy_above_hull_meV_per_atom": 294, "magnetic_order": "none"}, "notes_on_the_results": {"notes": ["Among the atoms of Br, Vzz lies along 2 different directions.", "By Löwdin's projections, Br's p orbital along the axis of Vzz holds 1.77 electrons, and the two across it 1.95 each on average. These counts move charge from anions to cations, so they compare only between sites with like neighbours, and to about 0.03 electron. In our tests an imbalance of under 0.2 electron followed the gradient poorly.", "Where the asymmetry is near 1, Vzz's sign and axis say little.", "The remaining notes are on the crystal's structure and ground state.", "Its volume ends 9% smaller than in the measured structure from which it began. The calculation leaves out thermal and zero-point expansion."]}, "run_times": {"this_property": ["r²SCAN+rVV10 single point with electric field gradients (51 atoms, 80 k-points): 35 s on 16 vCPUs (AMD EPYC).", "r²SCAN+rVV10 single point (51 atoms, 80 k-points): 89 s on 16 vCPUs (Intel Xeon).", "Together these used 33 vCPU-minutes."]}}